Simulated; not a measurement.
{"formula": "YCo3Ni2", "space_group": "P6/mmm", "property": "magnetocrystalline anisotropy and orbital moments", "method": {"name": "r²SCAN with spin–orbit coupling, in the projected form, by second variation, summed by tetrahedra, without the spins' canting", "program": "dft", "known_error": "On 20 ferromagnetic metals in our tests, given their measured structures and orders, it had the measured easy direction for 16 and the anisotropy constant within a factor of two for 10, but another order can reverse its sign. r²SCAN has no unique form for spins that can tilt. On 60 random magnets with small cells, in the DFT code but with smearing, older PAW data and coarser k-meshes, the spin–orbit part in its multicollinear form, which we trust less, differed from the projected form's by a median of 21%, and had the other sign for 6."}, "notes": ["The anisotropy field is 2K/M, the magnetic hardness is √(K/μ₀M²), and the bound on the energy product is for a coercivity as large as that field.", "The anisotropy is for 0 K, and includes the dipolar energy. We haven't tested the orbital moments against measurements.", "The remaining notes are on the crystal's structure and ground state.", "r²SCAN puts the magnetic metals Cr, Fe and Co too low in energy beside many of their compounds, so one that has been made can seem unstable, most of all where that element is among its competing phases.", "r²SCAN can give a metal moments that are too large, or that the real one lacks, and can choose the wrong order."], "values": {"anisotropy_constant_MJ_per_m3": 2.64, "anisotropy_energy_meV_per_magnetic_atom": 0.27, "easy_axis": "c", "direction_is_clear_of_the_k_point_error": true, "anisotropy_field_T": 8.0, "magnetic_hardness_parameter": 2.2, "bound_on_the_energy_product_kJ_per_m3": 136, "spin_magnetisation_T": 0.83, "orbital_moments_μB": {"spins along c": {"Y": -0.014, "Co": 0.108, "Ni": 0.047}, "spins along a": {"Y": -0.018, "Co": 0.088, "Ni": 0.057}}}, "structure": {"cell": {"a": 4.862, "c": 3.995}, "sites": [["Y", "1a", 0, 0, 0], ["Co", "3g", 0.5, 0, 0.5], ["Ni", "2c", "1/3", "2/3", 0]], "relaxed_in": "r²SCAN", "starting_structure": "a calculated one from the Materials Project"}, "ground_state": {"method": "r²SCAN", "program": "dft", "energy_above_hull_meV_per_atom": 49, "magnetic_order": "ferromagnetic"}, "notes_on_the_results": {"notes": ["Spin–orbit coupling is added to the collinear state by second variation. In r²SCAN the spin moments within atomic spheres are Y −0.19, Co 1.88, Ni 0.59 μB. The magnetic atoms are taken to be those of Co and Ni.", "The easy axis is c. Spins at right angles to it, along a, cost 0.269 meV per magnetic atom more, so K = 2.64 MJ/m³, to within about 0.12 from the k-points and how they are summed.", "In meV per magnetic atom, the energy along a less that along c is made of +0.297 from spin–orbit coupling in second variation with smearing, −0.021 from removing the smearing and −0.007 from the dipolar fields between the atoms (without a sample's shape). Half the change in each element's spin–orbit energy is Y +0.001, Co +0.255, Ni +0.038. That splits what two elements cause together equally between them, and would add up to the first part if second order were exact.", "Orbital moments are means over a site's atoms, projected on orthogonalised (Löwdin) atomic orbitals, in second variation, and positive where parallel to the atom's spin.", "The dipolar part is summed over the spin density of the run without spin–orbit coupling. It leaves out each atom's field on itself, taking an atom to be all the points that lie nearest to it.", "In its projected form, r²SCAN sees the spin density only along the direction that is being tested, so a tilt of the spins away from that direction has no exchange field. Symmetry lets the spins cant when they lie along some of these directions. The projected form leaves out the energy of that canting, which can exceed the whole anisotropy, and reverse its sign.", "The finest k-mesh has 5,120 points. The directions' energies are summed on it by tetrahedra, which have no smearing but converge more slowly with the k-mesh. The density, the spin and orbital moments and the elements' shares have a Gaussian smearing of 0.1 eV. The PAW data and the cutoff, of 561 eV, are the defaults of the DFT code."]}, "run_times": {"this_property": ["r²SCAN single point (6 atoms, 640 k-points, spin-polarised): 15 s on 4 vCPUs (Intel Xeon).", "NumPy and SciPy, dipolar sum over the spin density: 2 s on 4 vCPUs (Intel Xeon).", "r²SCAN single point with force-theorem magnetic anisotropy, continued from the converged state (6 atoms, 640 k-points, 5,120-point k-mesh for the non-self-consistent bands, spin-polarised): 98 s on 4 vCPUs (Intel Xeon).", "Together these used 7.7 vCPU-minutes."]}}